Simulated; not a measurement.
{"formula": "ScCoGe", "space_group": "P-62m", "property": "magnetic ordering temperature, exchange couplings and magnons", "method": {"name": "r²SCAN linear response, with a classical Monte Carlo", "program": "The DFT code and UppASD 6.0.2"}, "notes": ["The spins are turned slightly, with all the electrons free to relax, and the energy is mapped on E = −Σ J e·e over pairs of unit vectors, so a positive J favours parallel spins.", "The model leaves out anisotropy, which can hold a collinear order against a small gain.", "The Curie–Weiss temperature is much rougher than an ordering temperature, and can have the wrong sign where couplings compete.", "A coupling's neighbours are the number of such pairs that an atom of its first site has, on average.", "The remaining notes are on the crystal's structure and ground state.", "r²SCAN puts the magnetic metals Cr, Fe and Co too low in energy beside many of their compounds, so one that has been made can seem unstable, most of all where that element is among its competing phases.", "r²SCAN can give a metal moments that are too large, or that the real one lacks, and can choose the wrong order."], "caution": "Some of these results are doubtful; see the notes after them.", "values": {"curie_temperature_K": null, "mean_field_temperature_K": null, "curie_weiss_temperature_K": -220, "model_keeps_the_order": false, "magnon_bandwidth_meV": null, "mean_spins_with_what_they_induce_μB": {"Co": 1.2}, "chief_couplings": [{"pair": "Co–Co", "distance_Å": 2.78, "neighbours": 1.33, "spins": "opposed", "J_meV": -56.6}, {"pair": "Co–Co", "distance_Å": 2.78, "neighbours": 0.667, "spins": "parallel", "J_meV": 6.6}, {"pair": "Co–Co", "distance_Å": 3.7, "neighbours": 2, "spins": "parallel", "J_meV": 28.0}, {"pair": "Co–Co", "distance_Å": 4.43, "neighbours": 1.33, "spins": "parallel", "J_meV": 1.5}, {"pair": "Co–Co", "distance_Å": 4.43, "neighbours": 1.33, "spins": "opposed", "J_meV": 1.1}, {"pair": "Co–Co", "distance_Å": 4.43, "neighbours": 1.33, "spins": "opposed", "J_meV": -0.2}, {"pair": "Co–Co", "distance_Å": 4.63, "neighbours": 1.33, "spins": "parallel", "J_meV": -13.9}, {"pair": "Co–Co", "distance_Å": 4.63, "neighbours": 2.67, "spins": "opposed", "J_meV": -6.7}, {"pair": "Co–Co", "distance_Å": 5.78, "neighbours": 2.67, "spins": "opposed", "J_meV": -0.9}, {"pair": "Co–Co", "distance_Å": 5.78, "neighbours": 2.67, "spins": "opposed", "J_meV": 0.5}, {"pair": "Co–Co", "distance_Å": 5.78, "neighbours": 2.67, "spins": "parallel", "J_meV": -0.4}, {"pair": "Co–Co", "distance_Å": 7.41, "neighbours": 2, "spins": "parallel", "J_meV": -3.8}]}, "structure": {"cell": {"a": 6.617, "c": 3.705}, "sites": [["Sc", "3f", 0.4149, 0, 0], ["Co", "3g", 0.7573, 0, 0.5], ["Ge", "1a", 0, 0, 0], ["Ge", "2d", "1/3", "2/3", 0.5]], "relaxed_in": "r²SCAN", "starting_structure": "a calculated one from the Open Quantum Materials Database"}, "ground_state": {"method": "r²SCAN", "program": "dft", "energy_above_hull_meV_per_atom": 21, "magnetic_order": "ferrimagnetic", "kind_of_order_is_decided_in_this_method": false}, "notes_on_the_results": {"notes": ["In this calculation it is a metal.", "All of one atom's couplings add up to: Co +131 meV. In such a sum each counts as positive where it favours this order. The model fades them out between 12 and 24 Å, and each sum is of the faded ones, though the chief couplings are given whole. Pairs that the crystal's symmetry relates have different couplings in this order, which no Heisenberg model on a rigid lattice would give. The couplings are therefore averaged for all but the magnons, and then add up to: Co +81.3 meV. In the model, parallel spins lie 69 meV per spin above this order, with the structure held.", "Cooled in UppASD, the model ends in a spiral or canted state, 12 meV per spin below this order. That gain is 23.2% of the cooled state's energy. In that state the Co–Co pairs at 2.78 Å that are parallel in this order have a mean cosine of −0.50, and the Co–Co pairs at 2.78 Å that are opposed in this order have a mean cosine of −0.50.", "In a classical Monte Carlo (UppASD) the cooled state orders at 66 K, against 410 K in mean field. Since that state isn't the collinear order that was calculated, neither of its temperatures is given as a value. Couplings from small turns may not hold so far from the calculated order, so they suggest only that turning some spins would lower it. Pairs with the small moments of Co carry 88% of the couplings. Such moments change their size as they turn, which the model leaves out, so the temperatures are rough. In a ferrimagnet the Curie–Weiss temperature describes only the susceptibility far above the transition, and says little about the transition itself.", "The response is on a k-mesh of 832 points, with a smearing of 0.1 eV.", "A metal's distant couplings converge slowly. In our test on 142 metals of up to 16 atoms, by the force theorem, a k-mesh 1.5 times as fine, with the couplings faded out by 36 Å, changed the mean-field temperature by a median 1%. It changed those stiffnesses and magnon speeds that we would give as values by a median 3%, and one in ten by over 14%, and it reversed the order's stability against small turns in 9 of the metals.", "The remaining notes are on the crystal's structure and ground state.", "The crystal lies 21 meV per atom above another structure of this formula, one from the Materials Project in space group Pnma.", "The magnetic order is undecided, since the lowest states are too close to rank with confidence.", "A non-collinear magnetic order, of which none was calculated, is likely to be lower.", "In its magnetic order, a distortion shifts atoms by up to 0.01 Å, which is averaged out in the structure that is given."]}, "run_times": {"this_property": ["r²SCAN single point (9 atoms, 120 k-points, spin-polarised, light settings): 15 s on 4 vCPUs (AMD EPYC).", "r²SCAN single point with exchange couplings (9 atoms, 832 k-points, spin-polarised): 8.2 min on 16 vCPUs (Intel Xeon).", "UppASD, classical Heisenberg Monte Carlo temperature scan with the model's ground state and spin waves (3 spins and 1,833 couplings per cell, supercells of some thousands of spins): 14 min on 4 vCPUs (Intel Xeon).", "Together these used 3.1 vCPU-hours."]}}